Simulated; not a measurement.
{"formula": "C11H10Cu2I2N2S", "space_group": "P-1", "property": "point defect", "of": {"defect": "N vacancy", "site": ["N", "2i", 0.1274, 0.4238, 0.3769]}, "method": {"name": "r²SCAN+rVV10 supercell at one k-point, searched from several starting structures in PBEsol, corrected for its size, and set against HSE06's band edges", "program": "VASP 6.6.1, with our DFT code for the band edges and the permittivity, and pydefect 0.10.1 for the correction", "known_error": "Seven anion vacancies' levels were 0.6 eV from measured ones on average; formation energies were 0.5 eV off for Schottky and Frenkel pairs, nearly all in halides, and a like calculation of neutral oxygen vacancies was 0.8 eV off."}, "notes": ["Charges from +3 to −1 were calculated, in a supercell of 112 atoms whose images lie 9.2 Å apart. There, at one mean-value k-point, away from Γ, VASP relaxed twelve defect structures with PBEsol, and then, with r²SCAN+rVV10, the best at each charge that the defect held. A relaxation stops, often at its first step in the second functional, once it is predicted to gain under 4 meV more in the first or 8 meV in the second, and that gain is counted. One that runs out of steps may have up to 50 meV left. The size correction (after Kumagai and Oba) uses a static permittivity of 3.7 to 5.1 by axis. Of two sites it is on the one that is lowest at a charge of +1, by 0.28 eV in PBEsol. Its other charges were started only there, and on another site its levels may differ.", "The remaining notes are on the crystal's structure and ground state.", "r²SCAN binds monovalent Cu in halides too weakly against divalent Cu and the metal, by 0.3 to 0.5 eV for each Cu atom in our tests against measurement. So it makes the real CuCl, CuBr and CuI unstable, and halides with less Cu too stable.", "r²SCAN+rVV10 puts Cu's and Ag's filled d levels too high, so such a compound's gap is typically 0.6 to 1.1 eV too narrow, and can close."], "caution": "Some of these results are doubtful; see the notes after them.", "structure": {"cell": {"a": 7.62, "b": 8.358, "c": 11.757, "alpha": 93.45, "beta": 91.34, "gamma": 109.84}, "sites": [["N", "2i", 0.1274, 0.4238, 0.3769], ["N", "2i", 0.2003, 0.22, 0.1219], ["H", "2i", 0.0173, 0.297, 0.0259], ["H", "2i", 0.0209, 0.1927, 0.4487], ["H", "2i", 0.0929, 0.888, 0.2863], ["H", "2i", 0.1167, 0.3822, 0.7706], ["H", "2i", 0.2057, 0.6509, 0.2997], ["H", "2i", 0.2273, 0.1561, 0.7989], ["H", "2i", 0.2631, 0.9471, 0.9321], ["H", "2i", 0.3068, 0.856, 0.6078], ["H", "2i", 0.4131, 0.0735, 0.3179], ["H", "2i", 0.4937, 0.0875, 0.1757], ["Cu", "2i", 0.3916, 0.4476, 0.4122], ["Cu", "2i", 0.4302, 0.4095, 0.0804], ["C", "2i", 0.0155, 0.715, 0.5991], ["C", "2i", 0.0283, 0.2005, 0.0805], ["C", "2i", 0.0704, 0.9719, 0.2251], ["C", "2i", 0.0872, 0.541, 0.3181], ["C", "2i", 0.092, 0.4769, 0.7199], ["C", "2i", 0.1064, 0.0512, 0.8212], ["C", "2i", 0.1275, 0.9344, 0.8945], ["C", "2i", 0.1994, 0.7423, 0.6319], ["C", "2i", 0.2212, 0.1073, 0.1936], ["C", "2i", 0.239, 0.6212, 0.6943], ["C", "2i", 0.4156, 0.1348, 0.2383], ["S", "2i", 0.4671, 0.6352, 0.7374], ["I", "2i", 0.3738, 0.6939, 0.0658], ["I", "2i", 0.3974, 0.2275, 0.563]], "relaxed_in": "r²SCAN+rVV10", "starting_structure": "a measured one from the Crystallography Open Database"}, "values": {"host_band_gap_eV": 2.78, "stable_charges": [0, -1], "further_charges_may_be_stable": true, "transition_levels": [{"charges": "0/-1", "above_valence_band_eV": null, "below_conduction_band_eV": null}], "formation_energy_with_fermi_level_at_valence_band_top_eV": {"0": null, "-1": 2.79}, "formation_energy_with_fermi_level_in_mid_gap_eV": 1.4, "growth_for_these_energies": {"chemical_potentials_from_elements_at_0_K_eV": {"N": -1.03}, "in_equilibrium_with": ["the phases into which the crystal would decompose, in its place", "elemental C", "N₂ gas at 1000 K and 1 bar", "solid CH₄ from the Materials Project", "solid NH₄I from the Materials Project"]}, "opposite_growth": {"chemical_potentials_from_elements_at_0_K_eV": {"N": -0.65}, "in_equilibrium_with": ["the phases into which the crystal would decompose, in its place", "elemental C", "I₂ gas at 1000 K and 1 bar", "solid CH₄ from the Materials Project", "solid NH₄I from the Materials Project"], "adds_to_formation_energy_eV": 0.38}, "unpaired_electrons": {"0": 1, "-1": 0}}, "ground_state": {"method": "r²SCAN+rVV10", "program": "our DFT code", "energy_above_hull_meV_per_atom": 224, "magnetic_order": "none"}, "notes_on_the_results": {"notes": ["Aligned by the mean electrostatic potential, HSE06's valence-band top lies 0.69 eV below r²SCAN+rVV10's, and its conduction-band bottom 0.33 eV above r²SCAN+rVV10's, whose gap is 1.76 eV with the supercell's settings. These values leave out spin–orbit coupling, which narrows the ground state's gap by 0.04 eV. Unless it is said below, a deep level stays put while those edges move, so its depth changes by that edge's shift.", "At a charge of 0 the hole has a wide orbital made of the band's own states, so that hole's energy is counted from the valence-band top, and moves with it from r²SCAN to HSE06. It isn't clear whether one of its orbitals shifts with a band edge from r²SCAN to HSE06, which leaves its acceptor level (between 0.91 and 1.60 eV above the valence-band top) unsettled.", "At a charge of 0, with one unpaired electron and 59% of the atoms' spin on two C and one Cu, one H atom nearby moves 1.1 Å towards the site, and then has 1 C at 1.08 Å, and two C have formed a bond of 1.45 Å. At a charge of −1, one H atom nearby moves 1.4 Å towards the site, and then has 1 C at 1.09 Å, while 2 other H atoms move 0.7 Å, and two C have formed a bond of 1.42 Å.", "By these energies the crystal can't form from H₂, I₂ and N₂ at 1000 K and 1 bar (−0.71 eV for H, −1.06 eV for I and −1.03 eV for N), so, of the growths that its competing phases allow, the one that needs the least of those gases is taken, whether or not it is the best. These energies put the crystal 224 meV per atom above its competing phases of other formulas, so it is taken as level with them, which narrows the chemical potentials' range or fixes them.", "At a charge of 0 the defect can capture an electron from the conduction-band bottom, which frees 1.87 eV. Its luminescence isn't settled, since its level (0/−1) turns on whether one of its orbitals moves with a band edge, which is in doubt, so these numbers are only for information. The atoms then move, by 3.4 amu^½ Å in mass-weighted distance, and give 0.25 eV to phonons, so the emission peaks at 1.62 eV. Of that relaxation, 0.03 eV is the correction for the cell's size, mostly for the ions' polarisation beyond it. The motion and its forces are only those within the cell. By the forces that set off that motion, the phonons' mean energy is 90 meV, and so the Huang–Rhys factor is 2.7. That makes the band 0.35 eV wide at half its height in the cold, and 0.36 eV at 300 K. The two states' parabolas cross 2.7 eV up, which is the classical barrier to capture without light. Any error in HSE06's gap passes into these energies.", "These numbers aren't settled, and are only for information. With the Fermi level at the valence-band top, the formation energy came out at 1.88 eV at a charge of 0. Counted from the valence-band top, the runs put the level (0/−1) at 0.91 eV.", "No growth is in equilibrium with so unstable a crystal. Its own atoms' chemical potentials are on average 0.22 eV higher than those that are used, and one element's may be many times that, which would shift the formation energies, but not the levels.", "Only the nearest neighbours are listed, so longer bonds may be left out. HSE06 often makes so wide a gap too narrow, by a few tenths of an eV or, in the widest, by over 2 eV, so levels may lie further from one edge or both than is given, and one just inside the true gap may be missed. The edges' error also passes into the formation energies of charged states, and of those with a shallow or localised carrier."]}, "run_times": {"this_property": ["Our DFT code, r²SCAN single point, 2 runs (56 atoms): 11 s (18 k-points) and 24 s (60 k-points) on 16 vCPUs (AMD EPYC).", "Our DFT code, r²SCAN single point with band energies, 3 runs (56 atoms): from 30 s (18 k-points, bands at 64 k-points) to 48 s (32 k-points, bands at 4 k-points) on 16 vCPUs, summing to 1.8 min.", "Our DFT code, HSE06 single point with band energies (56 atoms, 18 k-points, bands at 3 k-points): 7.6 min on 32 vCPUs (Intel Xeon).", "Our DFT code, r²SCAN DFPT Γ-point phonons, permittivity and Born charges with their ground state (56 atoms, 24 k-points, further k-points of its own for the field's response): 13 min on 16 vCPUs (Intel Xeon).", "pydefect, finite-size charge corrections, 13 runs: 2 to 3 s each on 4 vCPUs (AMD EPYC), summing to 31 s.", "Its runs, timed or not, include those on the perfect crystal, and any on an element, but not those behind its hull of competing phases."]}}